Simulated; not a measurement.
{"formula": "CuIn2PS2", "space_group": "I-4m2", "property": "point defect", "of": {"defect": "Cu vacancy"}, "method": {"name": "DD-RSH-CAM supercell at one k-point, with the atoms held where r²SCAN left them after a search in PBEsol, and corrected for its size", "program": "VASP 6.6.1, with our DFT code for the band gap and the permittivities, and pydefect 0.10.1 for the correction", "known_error": "This sort of defect wasn't checked systematically, but donors' levels deeper than 0.1 eV were 0.4 eV from measured ones on average, and anion vacancies' 0.2 eV."}, "notes": ["Those differ slightly, which adds to the error of any difference between the runs, and can by itself fail a check.", "The remaining notes are on the crystal's structure and ground state.", "r²SCAN puts Cu's and Ag's filled d levels too high, so such a compound's gap is typically 0.6 to 1.1 eV too narrow, and can close."], "caution": "Some of these results are doubtful; see the notes after them.", "structure": {"cell": {"a": 4.039, "c": 16.707}, "sites": [["Cu", "2a", 0, 0, 0], ["In", "4e", 0, 0, 0.3409], ["P", "2c", 0, 0.5, 0.25], ["S", "4f", 0, 0.5, 0.5699]], "relaxed_in": "r²SCAN", "starting_structure": "a calculated one, made by putting other elements into a structure from the Materials Project or the Crystallography Open Database and relaxing it with the learned potential PET-OMat"}, "values": {"host_band_gap_eV": 1.35, "stable_charges": [0, -1], "transition_levels": [{"charges": "0/-1", "above_valence_band_eV": 0.73, "below_conduction_band_eV": 0.62}]}, "ground_state": {"method": "r²SCAN", "program": "our DFT code", "energy_above_hull_meV_per_atom": 16, "magnetic_order": "none"}, "notes_on_the_results": {"notes": ["Charges from +1 to −1 were calculated, in a supercell of 54 atoms whose images lie 12.0 Å apart. There, at one mean-value k-point, away from Γ, VASP relaxed six defect structures with PBEsol, and then, with r²SCAN, the best at each charge that the defect held. A relaxation stops, often at its first step in the second functional, once it is predicted to gain under 4 meV more in the first or 8 meV in the second, and that gain is counted. One that runs out of steps may have up to 50 meV left. The size correction (after Kumagai and Oba) uses a static permittivity of 11.1 to 11.8 by axis, from our DFT code's perturbation theory with r²SCAN. That functional gives this crystal a direct gap of only 0.22 eV, so the permittivity is a rough one, from a coarse k-mesh that avoids the points of high symmetry.", "VASP then ran DD-RSH-CAM on two of the defect's structures and on the perfect cell, with the atoms held. Those are the states that were stable in r²SCAN or might become so, and the hybrid hasn't tested any other charge. The valence-band top is the perfect cell's highest level, moved by r²SCAN's step from its k-point to the true top, and the gap of 1.4 eV is DD-RSH-CAM's by our DFT code. DD-RSH-CAM's share of exact exchange falls from 100% at short range to 10% at long range, which is the inverse of the crystal's electronic permittivity, and is half way between at 0.4 Å. In our tests DD-RSH-CAM gives Cu₂O its measured gap, but makes those of CuCl, CuBr and CuI 0.5 to 0.8 eV too wide.", "As the Fermi level rises through the gap, the defect's charge goes from 0 to −1. (0/−1) lies 0.73 eV above the valence-band top and 0.62 eV below the conduction-band bottom. No positive state was found to be stable in the gap.", "Counting from the valence-band top, the study from r²SCAN's energies, in HSE06's gap of 1.0 eV, has (0/−1) shallow, about 0.049 eV from the valence-band top by a hydrogen-like model.", "At a charge of −1, its 4 nearest S (at first 2.33 Å away) move by under 0.05 Å on average. At a charge of 0, with one unpaired electron and 89% of the atoms' spin on one Cu, its 4 nearest S (at first 2.33 Å away) move by under 0.05 Å on average."]}, "run_times": {"this_property": ["Our DFT code, r²SCAN DFPT permittivity and Born charges with their ground state (6 atoms, 400 k-points, 11×11×11 k-mesh for the density and further k-points of its own for the field's response): 72 s on 4 vCPUs (Intel Xeon 6975P-C).", "Our DFT code, RPA@r²SCAN dielectric matrix at one q-point with its ground state (6 atoms, 9 k-points, 1,223 empty bands, 150 eV screening cutoff): 21 s on 16 vCPUs (Intel Xeon).", "Our DFT code, DD-RSH-CAM single point (6 atoms, 147 k-points): 29 s on 16 vCPUs (AMD EPYC).", "Our DFT code, DD-RSH-CAM's screened stand-in single point with band energies (6 atoms, 147 k-points, bands at 1 k-point): 38 s on 16 vCPUs (AMD EPYC).", "Our DFT code, r²SCAN single point (6 atoms, 64 k-points): 7 s on 4 vCPUs (AMD EPYC).", "Our DFT code, HSE06 single point with band energies, 2 runs (6 atoms, 147 k-points): 39 s (bands at 1 k-point) and 53 s (bands at 3 k-points) on 16 vCPUs (AMD EPYC).", "Our DFT code, HSE06 single point (6 atoms, 147 k-points): 48 s on 16 vCPUs (Intel Xeon).", "Our DFT code, r²SCAN single point with band energies (6 atoms, 147 k-points, bands at 4 k-points): 7 s on 4 vCPUs (AMD EPYC).", "Our DFT code, r²SCAN DFPT permittivity and Born charges with their ground state (6 atoms, 64 k-points): 2.6 min on 4 vCPUs (AMD EPYC).", "Our DFT code, r²SCAN DFPT Γ-point phonons with their ground state (6 atoms, 64 k-points): 11 min on 4 vCPUs (AMD EPYC).", "pydefect, finite-size charge corrections, 6 runs: 2 to 3 s each on 4 vCPUs, summing to 14 s.", "Its runs, timed or not, include those on the perfect crystal, and the semilocal search for the defect's structures."]}}